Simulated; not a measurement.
{"material": "MoPt", "space_group": "Pmma (51)", "method": "Plane-wave PAW DFT in our DFT code, on a perfect, fully ordered crystal, which may really be disordered, or stable only at another pressure or temperature. The main method, r²SCAN, relaxed it at 0 K within its space group, and searched its primitive cell for a lower electronic or magnetic state. Its Fermi surface is in r²SCAN, PBEsol, LAK (the meta-GGA of Lebeda, Aschebrock and Kümmel), HSE06 and r²SCAN with spin–orbit coupling, all from that structure and any moments, with no further search. Spin–orbit coupling is left out unless it's named. The interpolated bands were cut into sheets at a row of energies, for a thermal mean at 295 K, and Chambers's formula was summed over the electrons' semiclassical orbits on them, without magnetic breakdown. Except in any section on phonons, the scattering isn't calculated. Every state is assumed to have either the same mean free path λ or the same relaxation time, whose size then cancels from the weak-field Hall coefficient.", "definitions": "The Hall tensor R is that of E = (R B) × J, and is negative for electrons. Its mean is a third of its trace. The Hall density is 1/|eR|, from that mean, and counts the carriers only for a single round pocket. ρλ is the resistivity times an equal path, and its mean is that of the mean conductivity. The Hall mobility is the size of the mean R over the mean resistivity, so in an anisotropic metal it mixes directions. It's left out where the anisotropy is extreme, or puts it above the mobility for every choice of axes. The ballistic conductance is per area of the named plane. x lies along a, y in the plane of a and b, and z at right angles to both.", "tests": "Our tests, as shares of a Hall tensor's largest component (or of 0.5e-10 m³/C, if that is more), for assumed scattering: in the main method, finer meshes and sheets moved about 4,000 metals' tensors at 0 K by a median 0.3%, about one in 100 by over 10%, and the worst by 56%. Our own sum over the triangles stands in for the orbits where the usual sheets failed, where ρλ differs over tenfold between directions, or where the tensors at 0 and 295 K lie very far apart. In PBEsol, VASP with BoltzTraP2 repeated 131 cells of up to 8 atoms within a median 2.5% for equal paths and 5% for equal times, though a tenth were over about 20% off, and the worst 73%. The finer settings moved the mean transverse magnetoresistance at 100 T nm by a median 0.3% of itself and up to 20%, where it's over 0.001%. HSE06's k-mesh is twice as coarse as the others', and neither it nor the phonons' meshes were tested.", "lab_check": "Our Hall coefficients missed their lab check, which was fixed beforehand for equal paths. In 15 nonmagnetic compounds at room temperature, two of them silicides and none an aluminide, the main method's differed from the measured ones by a median 59%, with one sign wrong, and 5 of 14 elements' signs were wrong too. For equal times the compounds' differed by 57%, with no sign wrong. With the phonons' own scattering they differed by 39%, with no sign wrong, in the 14 that gave a value. Most of the measurements are of films or were read off figures, and three doubtful ones were left out. Other studies of three of our worst misses, which we looked for only afterwards, differ from those used by up to tenfold and lie nearer to ours, so these figures may overstate our errors up to twofold.", "series": ["The Mo–Pt system: Hall coefficients", "Crystals in Pmma with 2 Mo and 2 X in the primitive cell: Hall coefficients"], "doubts": ["Some of these results are doubtful; see the notes after them."], "with_the_phonons'_scattering": {"method": "The linearised Boltzmann equation was solved at 295 K, at each functional's own 0 K lattice and without spin–orbit coupling, with harmonic phonons and their couplings from density-functional perturbation theory. It leaves out thermal expansion, anharmonicity, defects and all other scattering. The mean free path is ρλ over the resistivity, averaged over three axes.", "by_method": {"r²SCAN": {"Hall_coefficient_1e-10_m3_C": {"field along a": 4.87, "field along b": 6.36, "field along c": 2.32, "mean": 4.51}, "resistivity_uohm_cm": {"along a": 15.8, "along b": 13.8, "along c": 32.3, "mean": 18.0}, "mean_free_path_nm": 5.55, "Hall_mobility_cm2_V_s": 25.0, "cell_lengths_A": [4.476, 2.73, 4.952]}, "PBEsol": {"Hall_coefficient_1e-10_m3_C": {"field along a": 4.87, "field along b": 6.13, "field along c": 2.22, "mean": 4.41}, "resistivity_uohm_cm": {"along a": 17.8, "along b": 16.1, "along c": 35.9, "mean": 20.5}, "mean_free_path_nm": 4.46, "Hall_mobility_cm2_V_s": 21.0, "cell_lengths_A": [4.454, 2.719, 4.914]}, "RPBE": {"Hall_coefficient_1e-10_m3_C": {"field along a": 5.04, "field along b": 6.46, "field along c": 2.54, "mean": 4.68}, "resistivity_uohm_cm": {"along a": 20.4, "along b": 18.3, "along c": 40.7, "mean": 23.4}, "mean_free_path_nm": 4.07, "Hall_mobility_cm2_V_s": 20.0, "cell_lengths_A": [4.521, 2.764, 4.994]}}, "the_resistivity's_lab_check": "This method missed its lab check. At room temperature the main method differed from the measured phonon-limited resistivities of 10 compounds by a factor of 1.6 on average (7 too low). Studies of one compound can differ by 70%. It differed from 16 less certain values, most of which include defects' resistance, by a factor of 1.9 on average (15 too low)."}, "Hall_coefficient_at_295_K_for_assumed_scattering_1e-10_m3_C": {"r²SCAN": {"equal_mean_free_paths": {"field along a": 1.58, "field along b": 2.1, "field along c": 0.599, "mean": 1.43}, "equal_relaxation_times": {"field along a": 3.14, "field along b": 5.76, "field along c": 1.38, "mean": 3.42}}, "PBEsol": {"equal_mean_free_paths": {"field along a": 1.65, "field along b": 1.49, "field along c": 0.618, "mean": 1.25}, "equal_relaxation_times": {"field along a": 3.6, "field along b": 5.96, "field along c": 1.57, "mean": 3.71}}, "LAK": {"equal_mean_free_paths": {"field along a": 2.32, "field along b": 2.65, "field along c": 0.623, "mean": 1.86}, "equal_relaxation_times": {"field along a": 3.02, "field along b": 5.53, "field along c": 1.3, "mean": 3.28}}, "HSE06": {"equal_mean_free_paths": {"field along a": 2.86, "field along b": 3.48, "field along c": 0.786, "mean": 2.37}, "equal_relaxation_times": {"field along a": 2.76, "field along b": 5.29, "field along c": 1.19, "mean": 3.08}}, "r²SCAN with spin–orbit coupling": {"equal_mean_free_paths": {"field along a": 1.73, "field along b": 2.1, "field along c": 0.588, "mean": 1.47}, "equal_relaxation_times": {"field along a": 3.06, "field along b": 5.1, "field along c": 1.18, "mean": 3.11}}}, "its_mean_for_equal_paths": {"sign": "All 5 methods with a value have it positive, though they share that assumption.", "range_across_methods_1e-10_m3_C": 1.12, "as_percent_of_their_mean_size": 67.0}, "from_that_mean": {"r²SCAN": {"sign": "as of holes", "Hall_density_1e22_per_cm3": 4.37, "Hall_density_per_atom": 0.662, "Hall_mobility_for_each_nm_of_path_cm2_V_s": 1.44}, "PBEsol": {"sign": "as of holes", "Hall_density_1e22_per_cm3": 4.99, "Hall_density_per_atom": 0.755, "Hall_mobility_for_each_nm_of_path_cm2_V_s": 1.34}, "LAK": {"sign": "as of holes", "Hall_density_1e22_per_cm3": 3.35, "Hall_density_per_atom": 0.507, "Hall_mobility_for_each_nm_of_path_cm2_V_s": 1.75}, "HSE06": {"sign": "as of holes", "Hall_density_1e22_per_cm3": 2.63, "Hall_density_per_atom": 0.398, "Hall_mobility_for_each_nm_of_path_cm2_V_s": 2.14}, "r²SCAN with spin–orbit coupling": {"sign": "as of holes", "Hall_density_1e22_per_cm3": 4.24, "Hall_density_per_atom": 0.641, "Hall_mobility_for_each_nm_of_path_cm2_V_s": 1.44}}, "by_band_in_r²SCAN_for_equal_paths": {"about": "The bands near the Fermi level, upwards in energy, but for those with next to no part. Two that a screw axis sticks together on a face of the zone count as one.", "bands": [{"percent_of_the_conductivity": 3.6, "part_of_the_mean_Hall_coefficient_1e-10_m3_C": 0.47}, {"percent_of_the_conductivity": 58.6, "part_of_the_mean_Hall_coefficient_1e-10_m3_C": 1.19}, {"percent_of_the_conductivity": 37.8, "part_of_the_mean_Hall_coefficient_1e-10_m3_C": -0.235}]}, "magnetoresistance": {"about": "The rise of the resistivity in a field, in % and to no finer than 0.001, for equal paths. It depends only on the field times the path. A mean is over fields and currents along x, y and z. These values have no lab check.", "transverse_mean": {"r²SCAN": {"100 T nm": 0.7, "1000 T nm": 25.0}, "PBEsol": {"100 T nm": 0.78, "1000 T nm": 26.0}, "LAK": {"100 T nm": 0.79, "1000 T nm": 24.0}, "HSE06": {"100 T nm": 0.71, "1000 T nm": 22.0}, "r²SCAN with spin–orbit coupling": {"100 T nm": 0.71, "1000 T nm": 26.0}}, "longitudinal_mean": {"r²SCAN": {"100 T nm": 0.23, "1000 T nm": 5.3}, "PBEsol": {"100 T nm": 0.27, "1000 T nm": 5.9}, "LAK": {"100 T nm": 0.24, "1000 T nm": 5.5}, "HSE06": {"100 T nm": 0.25, "1000 T nm": 5.8}, "r²SCAN with spin–orbit coupling": {"100 T nm": 0.21, "1000 T nm": 5.4}}, "in_r²SCAN_at_100_T_nm": {"field along x": {"current along x": 0.17, "current along y": 0.37, "current along z": 0.81}, "field along y": {"current along x": 0.76, "current along y": 0.13, "current along z": 0.95}, "field along z": {"current along x": 0.75, "current along y": 0.59, "current along z": 0.39}}}, "Fermi_surface": {"r²SCAN": {"rho_lambda_1e-16_ohm_m2": {"along a": 8.64, "along b": 7.43, "along c": 18.8, "mean": 9.88}, "mean_speed_1e5_m_s": 5.5, "ballistic_conductance_1e15_S_m2": {"(001)": 0.454, "(100)": 0.75, "(010)": 0.842, "(110)": 0.897, "(101)": 0.667, "(011)": 0.804, "(111)": 0.851}}, "PBEsol": {"rho_lambda_1e-16_ohm_m2": {"along a": 8.1, "along b": 7.36, "along c": 16.4, "mean": 9.36}, "mean_speed_1e5_m_s": 4.87, "ballistic_conductance_1e15_S_m2": {"(001)": 0.506, "(100)": 0.806, "(010)": 0.865, "(110)": 0.926, "(101)": 0.724, "(011)": 0.836, "(111)": 0.884}}, "LAK": {"rho_lambda_1e-16_ohm_m2": {"along a": 9.37, "along b": 7.73, "along c": 22.0, "mean": 10.7}, "mean_speed_1e5_m_s": 6.05, "ballistic_conductance_1e15_S_m2": {"(001)": 0.402, "(100)": 0.693, "(010)": 0.803, "(110)": 0.847, "(101)": 0.606, "(011)": 0.757, "(111)": 0.797}}, "HSE06": {"rho_lambda_1e-16_ohm_m2": {"along a": 9.55, "along b": 7.92, "along c": 25.2, "mean": 11.1}, "mean_speed_1e5_m_s": 7.26, "ballistic_conductance_1e15_S_m2": {"(001)": 0.366, "(100)": 0.677, "(010)": 0.777, "(110)": 0.825, "(101)": 0.576, "(011)": 0.728, "(111)": 0.772}}, "r²SCAN with spin–orbit coupling": {"rho_lambda_1e-16_ohm_m2": {"along a": 8.93, "along b": 7.67, "along c": 20.0, "mean": 10.3}, "mean_speed_1e5_m_s": 5.17, "ballistic_conductance_1e15_S_m2": {"(001)": 0.43, "(100)": 0.721, "(010)": 0.812, "(110)": 0.869, "(101)": 0.643, "(011)": 0.774, "(111)": 0.822}}}, "at_0_K": {"Hall_coefficient_1e-10_m3_C": {"r²SCAN": {"equal_mean_free_paths": {"field along a": 1.44, "field along b": 2.25, "field along c": 0.588, "mean": 1.43}, "equal_relaxation_times": {"field along a": 3.09, "field along b": 5.85, "field along c": 1.34, "mean": 3.43}}}, "largest_change_of_a_component_with_finer_meshes_and_sheets_in_r²SCAN": {"equal_mean_free_paths": {"1e-10_m3_C": 0.002, "percent_of_the_largest_component": 0.1}, "equal_relaxation_times": {"1e-10_m3_C": 0.006, "percent_of_the_largest_component": 0.1}}}, "copper_calculated_likewise": {"Hall_coefficient_at_295_K_1e-10_m3_C": {"with_the_phonons'_scattering": {"r²SCAN": -0.399, "PBEsol": -0.389, "RPBE": -0.477}, "equal_mean_free_paths": {"r²SCAN": -0.357, "PBEsol": -0.358, "LAK": -0.35, "HSE06": -0.375}, "equal_relaxation_times": {"r²SCAN": -0.452, "PBEsol": -0.453, "LAK": -0.444, "HSE06": -0.472}}, "transverse_magnetoresistance_at_100_T_nm_percent": {"r²SCAN": 0.027, "PBEsol": 0.027, "LAK": 0.027, "HSE06": 0.028}}, "structure_in_r²SCAN": {"conventional_cell": {"lengths_A": [4.4761, 2.7304, 4.9521], "angles_deg": [90.0, 90.0, 90.0]}, "primitive_vectors_A": [[4.4761, 0.0, 0.0], [0.0, 2.7304, 0.0], [0.0, 0.0, 4.9521]], "fractional_sites": [["Mo", 0.25, 0.0, 0.1624], ["Mo", 0.75, 0.0, 0.8376], ["Pt", 0.25, 0.5, 0.6634], ["Pt", 0.75, 0.5, 0.3366]]}, "notes_on_the_results": {"doubts": ["In HSE06 the program warned of a possible lower state, with a gap or unpaired spins, though true metals can get that warning too. None was searched for.", "In r²SCAN its ρλ differs 2.5-fold between directions, so a polycrystal's Hall coefficient can lie far from this mean."]}, "run_times": ["r²SCAN relaxation of the crystal, with a search for lower electronic states, in our DFT code (4 atoms): 149 s on 32 vCPUs (AMD EPYC 9755).", "r²SCAN Fermi sheets at 295 K, with their orbits in a magnetic field, in our DFT code (4 atoms): 182 s on 16 vCPUs (Intel Xeon).", "r²SCAN Fermi sheets at 0 K, with their orbits in a magnetic field, in our DFT code, 2 runs (4 atoms): 52 to 74 s each on 16 vCPUs (AMD EPYC 9755, Intel Xeon).", "PBEsol Fermi sheets at 295 K, with their orbits in a magnetic field, in our DFT code (4 atoms): 189 s on 16 vCPUs (AMD EPYC 9755).", "LAK Fermi sheets at 295 K, with their orbits in a magnetic field, in our DFT code (4 atoms): 181 s on 16 vCPUs (AMD EPYC 9755).", "HSE06 Fermi sheets at 295 K, with their orbits in a magnetic field, in our DFT code (4 atoms): 143 s on 16 vCPUs (Intel Xeon).", "r²SCAN with spin–orbit coupling Fermi sheets at 295 K, with their orbits in a magnetic field, in our DFT code (4 atoms): 320 s on 16 vCPUs (Intel Xeon).", "r²SCAN phonons and their Hall coefficient, in our DFT code (4 atoms): 967 s on 32 vCPUs (Intel Xeon).", "PBEsol relaxation of the crystal, with a search for lower electronic states, in our DFT code (4 atoms): 47 s on 32 vCPUs (Intel Xeon).", "PBEsol phonons and their Hall coefficient, in our DFT code (4 atoms): 505 s on 32 vCPUs (Intel Xeon).", "RPBE relaxation of the crystal, with a search for lower electronic states, in our DFT code (4 atoms): 49 s on 32 vCPUs (Intel Xeon).", "RPBE phonons and their Hall coefficient, in our DFT code (4 atoms): 1,408 s on 32 vCPUs (Intel Xeon)."]}